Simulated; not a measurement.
{"formula": "SrAuZn2Sn", "space_group": "I4mm", "property": "electric field gradients and quadrupole couplings", "method": {"name": "r²SCAN", "program": "dft", "known_error": "These runs use's own PAW data, which differ from the ground state's."}, "notes": ["The gradients are for atoms at rest. Vzz is the tensor's principal value of largest size. A coupling is the size of eQVzz/h, for the isotope's tabulated quadrupole moment Q (Stone, IAEA, INDC(NDS)-0833, 2021).", "Spin–orbit coupling is left out, which can move the gradients at and beside Au and Sn. In our tests it moved some heavy elements' by next to nothing, and Bi's in Bi₂Se₃ by over half.", "The remaining notes are on the crystal's structure and ground state.", "r²SCAN puts grey tin, the reference for Sn, about 0.1 eV per atom too far below white tin, the metal (against the real difference in Mehl et al., arXiv:2010.07168). So a metal's formation energy can be about 0.1 eV too high for each Sn atom, as our fit to measured intermetallics also finds, with a wide scatter. That changes its energy above the hull only where elemental Sn is a competing phase."], "caution": "Some of these results are doubtful; see the notes after them.", "values": {"sites": {"Sr": {"Vzz_1e21_V_per_m2": 3.29, "asymmetry": 0.0, "isotope": "87Sr", "quadrupole_coupling_size_MHz": 24.3, "highest_NQR_line_MHz": 4.05}, "Au": {"Vzz_1e21_V_per_m2": -3.78, "asymmetry": 0.0, "Vzz_axis": "along c (towards a neighbouring Sn)", "isotope": "197Au", "quadrupole_coupling_size_MHz": 50.0, "highest_NQR_line_MHz": 25.0}, "Zn": {"Vzz_1e21_V_per_m2": -0.79, "asymmetry": 0.75, "isotope": "67Zn", "quadrupole_coupling_size_MHz": 2.32, "highest_NQR_line_MHz": 0.639}, "Sn": {"Vzz_1e21_V_per_m2": 10.8, "asymmetry": 0.0}}}, "structure": {"cell": {"a": 4.497, "c": 11.21}, "sites": [["Sr", "2a", 0, 0, 0], ["Au", "2a", 0, 0, 0.3787], ["Zn", "4b", 0, 0.5, 0.2598], ["Sn", "2a", 0, 0, 0.6233]], "relaxed_in": "r²SCAN", "starting_structure": "a calculated one from the Open Quantum Materials Database"}, "ground_state": {"method": "r²SCAN", "program": "dft", "energy_above_hull_meV_per_atom": 31, "magnetic_order": "none"}, "notes_on_the_results": {"notes": ["By Löwdin's projections in the DFT code, Au's d orbitals hold 9.72 electrons, and dxy + dx²−y² − (dxz + dyz)/2 − dz² is +0.01, with z along the axis of Vzz. These counts move charge from anions to cations, so they compare only between sites with like neighbours, and to about 0.03 electron. A positive imbalance makes Vzz more positive, but uneven p orbitals, which aren't counted, often outweigh it.", "The gradient at Au is less sure than the known error says. Those of linear gold(I) were 11 to 38% too small, and those of square-planar gold(III) up to 1.9 mm/s off, most of all where the measured one is near zero.", "At Sr, Zn and Sn, a coarser mesh of k-points may change the gradient by up to a quarter, or by 0.04 × 10²¹ V/m² where it is small."]}, "run_times": {"this_property": ["r²SCAN single point with electric field gradients (5 atoms, 3,888 k-points): 2.1 min on 4 vCPUs (Intel Xeon).", "r²SCAN single point with electric field gradients on a coarser k-mesh as a check (5 atoms, 1,600 k-points): 29 s on 4 vCPUs (Intel Xeon).", "r²SCAN single point (5 atoms, 864 k-points): 24 s on 4 vCPUs (AMD EPYC).", "Together these used 12 vCPU-minutes."]}}